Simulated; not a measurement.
{"formula": "AuAl2", "space_group": "Fm-3m", "property": "surface energy and work function", "of": {"face": "(1 1 0)", "termination": "AuAl2, with AuAl2 at 2.12 Å beneath it as cut"}, "method": {"name": "r²SCAN on a slab", "program": "dft", "known_error": "In our r²SCAN tests, work functions were 0.2 eV too low on average and up to 0.7 (37 faces of 16 crystals), and five elements' mean surface energies within 21% of measurement; compounds' are untested."}, "notes": ["The surface stress is rough: in our test on one face of a metal, it went from 0.8 to 1.9 N/m with the mesh and the thickness.", "The cut breaks 15.7 Al–Al (3.01 Å) and 15.7 Au–Al (2.60 Å) bonds per nm², for the two new faces together.", "The slab is bare and stoichiometric. A learned potential (PET-OMat) chose its cut and starting positions, from which r²SCAN relaxed it. A reconstruction may have been missed, and no other thickness was tried.", "The values leave out spin–orbit coupling."], "values": {"surface_energy_J_per_m2": 1.34, "work_function_eV": 4.63, "tensile_surface_stress_averaged_over_directions_N_per_m": 0.7, "outer_atoms_move_out_from_slab_middle_A": {"Au": -0.07, "Al": -0.05}}, "structure": {"cell": {"a": 6.01}, "sites": [["Au", "4a", 0, 0, 0], ["Al", "8c", 0.25, 0.25, 0.25]], "relaxed_in": "r²SCAN", "starting_structure": "a measured one from the Crystallography Open Database", "slab": {"atoms": 21, "thickness_A": 14.9, "surface_cell": {"a": 4.25, "b": 6.01, "gamma": 90.0}}}, "ground_state": {"method": "r²SCAN", "program": "dft", "energy_above_hull_meV_per_atom": 0, "magnetic_order": "none"}, "notes_on_the_results": {"notes": ["Another cut of this face gives 1.38 J/m²."]}, "run_times": {"this_property": ["The learned potential PET-OMat, screening and relaxations of candidate slabs, 3 runs (at most 112 atoms): from 25 s (1 face) to 97 s (7 faces) on 16 vCPUs, summing to 2.5 min.", "r²SCAN relaxation in a fixed cell, 5 runs (cell with vacuum): from 24 s (15 atoms, 81 k-points, 4 steps) to 3.0 min (42 atoms, 27 k-points, 4 steps) on 16 vCPUs, summing to 6.1 min.", "r²SCAN single point, 4 runs: from 14 s (3 atoms, 3,211 k-points) to 29 s (6 atoms, 1,782 k-points) on 4 vCPUs (AMD EPYC), summing to 83 s.", "r²SCAN single point, 5 runs: from 13 s (21 atoms, 117 k-points, cell with vacuum) to 36 s (30 atoms, 81 k-points, cell with vacuum) on 16 vCPUs, summing to 2.0 min.", "Together these used 2.9 vCPU-hours.", "These runs were for 5 cuts of its faces together."]}}